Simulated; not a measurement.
{"material": "amorphous SiO₂/largely crystalline HfO₂ with an oxide layer of 50% B and 50% V", "family": "dipole layers between amorphous silica and largely crystalline hafnia", "design": {"dopant": "B", "codopant": "V", "share": 50}, "added_cations_1e14_per_cm2": {"B": 3.63, "V": 3.63}, "method": "Learned potentials made this structure. NEP89 quenched the two films, and PET-MAD relaxed them, and then, with every mass set to 25 u, melted the middle of the stack at 5000 K, held it at 3200 K for 4.5 ps, cooled it to 1400 K in 9 ps and then to 100 K, and relaxed it. r²SCAN at 500 eV (PAW, Γ point, dipole correction) then relaxed it for up to 12 steps, towards 0.12 eV/Å. Atoms tagged 0 stayed where the potentials put them, and those tagged 2 moved as one body. The undoped stacks' and crystalline oxides' values were calculated beforehand in the DFT code, with the same PAW files. A threshold shift is the vacuum step of a blank, which is the same stack with a layer of HfO₂, less this stack's.", "check_against_measurements": "This method missed its check: for six elements, differences between mean shifts were 0.32 V off, where 0.25 was allowed and predicting no change gives 0.44. That supports a large change's direction, and not its size. The other quantities are unchecked. No measured shift was compared for B. No measured shift was compared for V.", "limits": "There is no silicon channel, gate metal or fixed charge, and the layer was put at the interface by hand. The potentials have no explicit long-range electrostatics. PET-MAD's energies favour large dipoles more than r²SCAN's do, so it probably exaggerates differences between layers. The slab's free faces can set its gap. The melt's height is fixed by an assumed volume for each oxide, which the added thickness mostly repeats.", "note": "This is one small glass. Its step scatters from glass to glass by 0.6 to 1.2 V, depending on the layer, so only the mean of many is a prediction. A state's shares are as the DFT code divides it among the atoms, and another division would give other shares.", "zero_of_the_shifts": "The blank only adds HfO₂ to HfO₂, which should shift nothing, yet its vacuum step lies 0.26 ± 0.05 V from that of the stack with no layer, for an unknown cause. So the zero of these shifts is unsure by about that much, and those from the blank were mostly more negative than the measured ones. This layer's mean shift is negative from the blank and positive from the stack with no layer, so the calculation doesn't show which way it moves a threshold.", "threshold_shift_of_all_cells_V": {"mean": -0.164, "standard_error": 0.074, "cells": 119, "mean_from_the_stack_with_no_layer": 0.111}, "r2SCAN": {"vacuum_step_hafnia_less_silica_eV": 0.122, "slab_gap_eV": 2.368, "highest_filled_state_shares": {"Si": 0.0, "O": 0.95, "Hf": 0.05, "V": 0.0, "B": 0.0}, "lowest_empty_state_shares": {"Si": 0.01, "O": 0.27, "Hf": 0.03, "V": 0.68, "B": 0.01}, "threshold_shift_V": -1.955, "largest_force_left_eV_per_angstrom": 0.07, "dopants": {"B": {"effective_coordination_number": 2.99, "oxygen_bond_angstrom": 1.38, "share_of_its_oxygens_on_Si": 0.58, "share_of_its_oxygens_on_Hf": 0.25}, "V": {"effective_coordination_number": 3.61, "oxygen_bond_angstrom": 1.703, "share_of_its_oxygens_on_Si": 0.12, "share_of_its_oxygens_on_Hf": 0.56}}, "Si_O_Si_bridges": 42, "oxygens_on_one_Si": 11, "O_O_bonds": 0}, "structure_from_the_learned_potentials": {"cell_angstrom": [10.5, 10.5, 29.0], "elements": "Si O O O O Si O Si O O O O O O O O Si O O O O Si Si O Si Si Si Si O O O O O O O O O Si O O O Si Si O O O Si O Si Si Si Si O O Si O O O O O O O Si Si O O Si Si O Si O O Hf O O O Hf O O Hf O Hf Hf Hf O O O Hf Hf Hf O O O O O O O O O O O Hf O Hf Hf O O O Hf Hf O Hf O Hf O O O O O Hf Hf O O O O O Hf O O O O Hf Hf O Hf O O O O O O O Hf Hf O O O V O O O B O B O O B O O O O V V O O V O B", "tags": "111110011001101000000000011101110111111111001001100110110110101100000001212111111121211212121212122122221121111111212222212221112212211122221222111111111111111111111111", "positions_angstrom": [[1.578, 9.402, 11.08], [7.599, 3.794, 11.323], [1.89, 9.639, 16.414], [1.605, 7.8, 11.046], [4.092, 3.398, 10.402], [8.188, 0.898, 6.654], [1.486, 5.811, 5.005], [4.561, 1.909, 10.994], [10.149, 3.535, 14.23], [5.612, 6.841, 7.001], [10.018, 4.666, 8.264], [8.745, 1.49, 11.394], [0.729, 0.844, 17.961], [2.063, 1.444, 7.625], [8.778, 9.102, 10.141], [3.98, 1.221, 5.676], [5.26, 0.381, 6.247], [0.76, 6.857, 7.32], [5.217, 0.581, 7.847], [10.128, 4.132, 5.758], [8.543, 2.496, 6.98], [6.962, 6.324, 7.8], [1.515, 7.2, 5.914], [6.756, 0.891, 5.842], [4.861, 9.972, 8.956], [1.698, 6.156, 10.987], [10.309, 1.344, 11.204], [6.867, 2.769, 14.871], [9.312, 0.175, 5.679], [4.079, 2.176, 12.551], [8.026, 6.243, 11.299], [3.843, 4.724, 14.054], [3.102, 7.544, 6.128], [9.679, 7.874, 12.376], [6.166, 1.711, 11.028], [0.387, 1.098, 14.76], [6.236, 9.389, 9.584], [0.787, 2.4, 13.932], [1.685, 10.126, 9.659], [0.115, 1.556, 9.606], [6.691, 5.478, 9.181], [7.401, 2.271, 11.876], [1.259, 4.335, 5.718], [4.125, 8.691, 8.262], [1.732, 5.77, 9.45], [7.865, 5.227, 6.934], [2.407, 1.551, 5.994], [0.276, 5.655, 11.586], [9.396, 6.287, 12.204], [0.943, 5.465, 8.141], [9.067, 4.085, 7.013], [7.698, 9.159, 8.941], [7.244, 1.983, 13.453], [0.387, 9.993, 7.544], [9.038, 9.17, 11.715], [10.036, 7.132, 15.659], [1.448, 0.438, 5.298], [0.015, 10.142, 11.612], [7.771, 4.116, 14.58], [7.754, 7.709, 8.233], [0.715, 2.117, 12.27], [8.077, 10.421, 7.999], [6.906, 5.17, 10.769], [3.886, 3.091, 13.921], [0.643, 8.482, 5.361], [5.111, 9.277, 5.922], [0.287, 9.986, 5.921], [4.492, 8.036, 6.806], [2.027, 2.975, 5.261], [0.948, 0.635, 8.545], [1.867, 4.512, 7.221], [2.33, 2.742, 14.332], [8.466, 9.724, 22.457], [6.143, 0.767, 18.236], [4.586, 9.718, 23.943], [7.513, 6.526, 16.475], [10.078, 0.906, 19.771], [7.082, 7.959, 14.069], [3.559, 6.208, 20.398], [3.432, 6.266, 15.176], [6.095, 6.222, 20.151], [4.879, 7.954, 19.886], [0.632, 0.963, 23.554], [2.307, 9.753, 18.47], [7.351, 0.976, 22.174], [8.792, 6.108, 20.296], [8.646, 0.858, 18.392], [5.883, 0.97, 23.567], [7.524, 6.304, 18.61], [3.224, 6.208, 22.463], [3.491, 9.656, 20.353], [1.777, 9.71, 23.981], [5.855, 2.624, 19.901], [4.586, 6.212, 23.944], [3.417, 7.975, 18.417], [1.778, 6.208, 23.981], [3.457, 0.793, 18.373], [7.031, 6.224, 23.995], [1.781, 2.709, 23.98], [0.849, 6.257, 20.131], [4.636, 4.468, 21.979], [0.634, 7.961, 23.558], [4.632, 0.966, 21.982], [0.633, 4.461, 23.557], [2.474, 6.152, 18.713], [8.77, 9.735, 20.339], [4.589, 2.72, 23.936], [3.271, 2.916, 20.225], [7.3, 2.418, 18.352], [10.156, 7.96, 19.893], [6.22, 7.876, 18.335], [4.806, 0.838, 19.789], [0.866, 2.547, 20.245], [10.216, 4.521, 19.87], [9.879, 0.975, 21.97], [1.627, 4.184, 18.92], [9.883, 7.969, 21.974], [4.636, 7.96, 21.985], [9.836, 9.724, 23.928], [5.883, 4.47, 23.569], [8.469, 6.224, 22.462], [6.798, 4.427, 18.414], [7.354, 7.972, 22.177], [7.032, 2.722, 23.989], [7.029, 9.722, 23.986], [6.035, 9.659, 20.111], [5.064, 4.52, 19.769], [5.47, 9.518, 13.309], [2.105, 0.961, 22.166], [9.837, 6.219, 23.936], [8.823, 2.871, 19.985], [8.467, 2.725, 22.458], [3.222, 9.712, 22.464], [0.792, 9.673, 19.882], [7.414, 9.645, 18.562], [8.771, 8.001, 18.467], [9.881, 4.472, 21.973], [2.11, 7.959, 22.173], [7.354, 4.477, 22.178], [2.106, 4.46, 22.168], [0.858, 7.672, 18.08], [9.839, 2.72, 23.93], [5.885, 7.968, 23.572], [3.222, 2.712, 22.459], [3.024, 5.355, 11.477], [4.175, 0.526, 10.131], [9.698, 5.347, 17.924], [6.648, 7.776, 15.826], [7.314, 2.322, 16.326], [9.212, 5.605, 13.615], [7.734, 9.658, 12.518], [9.039, 4.372, 14.166], [4.966, 7.206, 15.844], [4.151, 4.648, 11.048], [7.025, 9.275, 16.441], [1.869, 5.923, 16.484], [2.005, 3.141, 19.746], [5.38, 5.2, 11.352], [2.612, 9.886, 12.214], [5.216, 2.797, 14.827], [9.721, 9.747, 16.356], [0.191, 6.502, 16.932], [3.951, 8.77, 12.727], [4.392, 7.976, 11.438], [4.053, 5.061, 18.159], [0.513, 0.156, 16.317], [3.154, 7.634, 13.794], [6.776, 9.043, 13.319]]}, "structure_after_r2SCAN": {"cell_angstrom": [10.5, 10.5, 29.0], "elements": "Si O O O O Si O Si O O O O O O O O Si O O O O Si Si O Si Si Si Si O O O O O O O O O Si O O O Si Si O O O Si O Si Si Si Si O O Si O O O O O O O Si Si O O Si Si O Si O O Hf O O O Hf O O Hf O Hf Hf Hf O O O Hf Hf Hf O O O O O O O O O O O Hf O Hf Hf O O O Hf Hf O Hf O Hf O O O O O Hf Hf O O O O O Hf O O O O Hf Hf O Hf O O O O O O O Hf Hf O O O V O O O B O B O O B O O O O V V O O V O B", "tags": "111110011001101000000000011101110111111111001001100110110110101100000001212111111121211212121212122122221121111111212222212221112212211122221222111111111111111111111111", "positions_angstrom": [[1.562, 9.395, 11.087], [7.592, 3.747, 11.195], [2.216, 9.126, 15.915], [1.557, 7.799, 10.994], [3.991, 3.368, 10.501], [8.188, 0.898, 6.654], [1.486, 5.811, 5.005], [4.526, 1.847, 10.924], [10.143, 3.321, 14.234], [5.612, 6.841, 7.001], [10.018, 4.666, 8.264], [8.694, 1.406, 11.258], [1.021, 0.221, 17.533], [2.063, 1.444, 7.625], [8.79, 9.054, 10.136], [3.98, 1.221, 5.676], [5.26, 0.381, 6.247], [0.76, 6.857, 7.32], [5.217, 0.581, 7.847], [10.128, 4.132, 5.758], [8.543, 2.496, 6.98], [6.962, 6.324, 7.8], [1.515, 7.2, 5.914], [6.756, 0.891, 5.842], [4.861, 9.972, 8.956], [1.691, 6.164, 10.965], [10.262, 1.287, 11.142], [6.849, 2.444, 14.705], [9.312, 0.175, 5.679], [4.127, 1.866, 12.498], [8.036, 6.202, 11.188], [4.061, 4.425, 13.701], [3.102, 7.544, 6.128], [9.661, 7.762, 12.375], [6.13, 1.732, 10.738], [0.525, 0.822, 14.517], [6.246, 9.404, 9.574], [0.806, 2.237, 13.846], [1.664, 10.141, 9.672], [0.074, 1.548, 9.552], [6.644, 5.457, 9.136], [7.345, 2.209, 11.663], [1.259, 4.335, 5.718], [4.125, 8.691, 8.262], [1.755, 5.768, 9.429], [7.865, 5.227, 6.934], [2.407, 1.551, 5.994], [0.286, 5.614, 11.543], [9.372, 6.176, 12.149], [0.943, 5.465, 8.141], [9.067, 4.085, 7.013], [7.707, 9.156, 8.947], [7.08, 1.834, 13.19], [0.387, 9.993, 7.544], [9.045, 9.074, 11.719], [10.419, 6.584, 15.196], [1.448, 0.438, 5.298], [-0.011, 10.092, 11.598], [7.736, 3.814, 14.499], [7.754, 7.709, 8.233], [0.678, 2.08, 12.172], [8.077, 10.421, 7.999], [6.892, 5.14, 10.714], [3.934, 2.809, 13.834], [0.643, 8.482, 5.361], [5.111, 9.277, 5.922], [0.287, 9.986, 5.921], [4.492, 8.036, 6.806], [2.027, 2.975, 5.261], [0.948, 0.635, 8.545], [1.867, 4.512, 7.221], [2.345, 2.632, 14.221], [8.803, 9.112, 22.01], [6.456, 0.176, 17.862], [4.922, 9.106, 23.496], [7.836, 6.066, 16.023], [10.403, 0.296, 19.352], [7.053, 7.649, 13.783], [3.904, 5.601, 19.951], [3.609, 5.969, 14.801], [6.437, 5.681, 19.678], [5.184, 7.362, 19.421], [0.968, 0.351, 23.107], [2.614, 9.145, 18.011], [7.688, 0.364, 21.727], [9.122, 5.5, 19.841], [8.966, 0.272, 17.965], [6.22, 0.358, 23.12], [7.849, 5.716, 18.156], [3.56, 5.596, 22.016], [3.809, 9.039, 19.888], [2.113, 9.098, 23.534], [6.169, 2.034, 19.499], [4.922, 5.6, 23.498], [3.703, 7.355, 17.955], [2.115, 5.596, 23.535], [3.764, 0.177, 17.922], [7.368, 5.612, 23.548], [2.118, 2.097, 23.534], [1.177, 5.648, 19.678], [4.972, 3.856, 21.533], [0.97, 7.349, 23.111], [4.968, 0.354, 21.535], [0.97, 3.849, 23.11], [2.804, 5.514, 18.287], [9.105, 9.132, 19.898], [4.925, 2.108, 23.49], [3.591, 2.299, 19.773], [7.607, 1.83, 17.994], [10.48, 7.361, 19.46], [6.507, 7.297, 17.788], [5.1, 0.24, 19.354], [1.195, 1.914, 19.791], [10.538, 3.917, 19.44], [10.215, 0.363, 21.523], [1.936, 3.564, 18.47], [10.22, 7.357, 21.528], [4.973, 7.348, 21.538], [10.173, 9.112, 23.481], [6.219, 3.858, 23.122], [8.806, 5.612, 22.016], [7.136, 3.845, 18.0], [7.69, 7.36, 21.73], [7.368, 2.11, 23.542], [7.365, 9.11, 23.54], [6.351, 9.028, 19.683], [5.406, 3.941, 19.352], [5.489, 9.364, 13.277], [2.442, 0.349, 21.719], [10.174, 5.607, 23.489], [9.144, 2.275, 19.574], [8.804, 2.113, 22.012], [3.558, 9.1, 22.017], [1.122, 9.075, 19.451], [7.746, 9.078, 18.171], [9.081, 7.417, 18.044], [10.217, 3.86, 21.527], [2.446, 7.347, 21.726], [7.69, 3.865, 21.732], [2.442, 3.848, 21.721], [1.152, 7.124, 17.639], [10.176, 2.108, 23.483], [6.221, 7.356, 23.125], [3.558, 2.1, 22.012], [3.025, 5.404, 11.466], [4.111, 0.474, 10.083], [9.995, 4.777, 17.472], [6.858, 7.331, 15.597], [7.478, 1.764, 15.979], [9.095, 5.288, 13.413], [7.745, 9.565, 12.513], [8.992, 4.104, 14.076], [5.16, 6.75, 15.526], [4.125, 4.638, 11.088], [7.385, 8.84, 16.079], [2.171, 5.359, 16.109], [2.326, 2.52, 19.292], [5.378, 5.171, 11.308], [2.594, 9.838, 12.23], [5.198, 2.477, 14.814], [10.05, 9.176, 15.847], [0.49, 5.948, 16.515], [3.981, 8.71, 12.609], [4.391, 8.071, 11.223], [4.377, 4.42, 17.748], [0.811, -0.374, 15.878], [3.256, 7.425, 13.52], [6.779, 8.843, 13.222]]}, "run_times": ["melt and quench of 2 cells with the learned potential PET-MAD, 64 runs (168 atoms): 3,073 to 8,856 s each on 4 vCPUs (AMD EPYC, Intel Xeon).", "r²SCAN relaxation, 128 runs (168 atoms): 133 to 904 s each on 16 vCPUs (AMD EPYC, Intel Xeon).", "HSE06 single point, 4 runs (168 atoms): 426 to 1,150 s each on 16 vCPUs (AMD EPYC, Intel Xeon)."]}